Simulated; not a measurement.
{"formula": "CuSc7S5", "space_group": "Cmcm", "property": "orbital make-up of the electronic states", "method": {"name": "r²SCAN, with Löwdin's projections of the states", "program": "our DFT code", "known_error": "In our tests on 61 crystals, our DFT code and VASP agreed within 0.05 eV on a centre and 1 point on a share nine times in ten, but another choice of orbitals often changes a share by 10 to 60% of itself, and typically moves a centre by 0.1 eV, or by 0.3 for an early metal's d and 0.7 for a metal's p."}, "notes": ["Our DFT code projects the states on free atoms' orbitals, made orthogonal by Löwdin's method, and our own script averages over energy, so counts and shares are approximate.", "A shell's centre is the mean energy of the middle 80% of its filled states, over all its element's atoms, and its marks are the means around their 10% and 90% points. Its count includes its share of the bonds, so a formally empty shell has one too.", "Energies are from the Fermi level, and states are counted down to −12 eV, or −17 for Sc 3d and S 3p. A shell may have gaps between its marks, so its centre is a mean and needn't be a level. Weight in a distant band can pull a mark far out, and the centre too.", "Densities of states are of both spins, and are converged to about 5%, except beside narrow peaks and in dips. Those at the Fermi level are averaged over about 0.1 eV, so beside a steep edge they take in its tail.", "The rest of the states lies in shells that aren't named, such as most elements' outer s, or in no orbital, as between the atoms. Most metals' empty p shells aren't projected on, so their neighbours' counts and shares take in part of that weight.", "The d shell of Sc is wide enough to take in part of the neighbours' states, so its weight in the filled states and at the Fermi level can be too high."], "values": {"filled_shells": {"Cu 3d": {"electrons_per_atom": 9.7, "centre_eV": -3.25, "lower_mark_eV": -3.4, "upper_mark_eV": -3.1}, "Sc 3d": {"electrons_per_atom": 2.0, "centre_eV": -2.84, "lower_mark_eV": null, "upper_mark_eV": -0.3}, "S 3p": {"electrons_per_atom": 4.8, "centre_eV": -5.59, "lower_mark_eV": -6.9, "upper_mark_eV": -4.4}}, "states_at_the_fermi_level_per_eV_per_atom": 0.56, "mean_states_per_eV_per_atom_in_ranges_from_the_fermi_level": {"−1.5 to 0 eV": 0.49, "−0.3 to 0 eV": 0.47, "0 to 0.3 eV": 0.65, "0 to 1.5 eV": 0.84}, "shares_at_the_fermi_level_percent": {"Sc 3d": 83, "S 3p": 4, "Cu 3d": 2, "the rest": 11}, "states_at_the_fermi_level_per_eV_per_atom_of_its_element": {"Cu 3d": 0.15, "Sc 3d": 0.86, "S 3p": 0.064}}, "structure": {"cell": {"a": 3.646, "b": 12.012, "c": 21.9}, "sites": [["Cu", "4c", 0, 0.201, 0.25], ["Sc", "4c", 0, 0.5354, 0.25], ["Sc", "8f", 0, 0.0889, 0.112], ["Sc", "8f", 0, 0.1881, 0.6781], ["Sc", "8f", 0, 0.3625, 0.0374], ["S", "4a", 0, 0, 0], ["S", "8f", 0, 0.2763, 0.5717], ["S", "8f", 0, 0.4504, 0.1429]], "relaxed_in": "r²SCAN", "starting_structure": "a calculated one from the Alexandria database"}, "ground_state": {"method": "r²SCAN", "program": "our DFT code", "energy_above_hull_meV_per_atom": 5, "magnetic_order": "none"}, "notes_on_the_results": {"notes": ["Part of Sc 3d lies far down, among the s bands, which pull its lower mark down to −8.5 eV, so that isn't given as a value.", "Within 1.5 eV of the Fermi level the density of states, per eV and atom and averaged over about 0.1 eV, is highest (1.24) at the upper end of that range. Within 1.5 eV of the Fermi level it is lowest (0.24) at the lower end of that range."]}, "run_times": {"this_property": ["Our DFT code, r²SCAN single point with density of states (26 atoms, 300 k-points, 1,083-point k-mesh for the density of states): 84 s on 16 vCPUs (AMD EPYC)."]}}